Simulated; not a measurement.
{"formula": "Pa2CCl2", "space_group": "R-3m", "property": "one free layer's structure and bands, and the energy to peel it off the crystal", "method": {"name": "r²SCAN+rVV10", "program": "dft", "known_error": "In our tests its exfoliation energies lay within the wide scatter of measurements for three crystals and 35% under the one measurement for a fourth, and of gapless layers only graphene has been compared, whose work function it put 0.3 eV too low."}, "notes": ["The layer's values leave out spin–orbit coupling.", "The shortest contact between the crystal's layers is Cl–Cl.", "The layer was relaxed with about 14 Å of vacuum between its images, keeping its symmetry, and wasn't tested for distortions or unstable vibrations. Its cell is converged to about 0.3% by its stress, with any steps made between relaxations in fixed cells.", "The space group and the ground state are the bulk crystal's, as are the sizes of the errors in the later notes, though their warnings about the method hold for the layer too.", "The remaining notes are on the crystal's structure and ground state.", "Few compounds of Pa have been made, so a missing competing phase is likelier than usual.", "DFT can miss strong correlation in the 5f bands of protactinium, so the real states at the Fermi level may be quite different."], "structure": {"free_layer": {"layer_group_in_its_standard_setting": "p-3m1", "cell": {"a": 3.61, "b": 3.61, "gamma": 120.0}, "columns": ["element", "x", "y", "height_Å"], "atoms": [["Pa", 0.6667, 0.3333, -1.359], ["Pa", 0.3333, 0.6667, 1.359], ["C", 0.0, 0.0, 0.0], ["Cl", 0.3333, 0.6667, -3.286], ["Cl", 0.6667, 0.3333, 3.286]], "relaxed_in": "r²SCAN+rVV10"}, "bulk_crystal": {"cell": {"a": 3.61, "c": 28.467}, "sites": [["Pa", "6c", 0, 0, 0.381], ["C", "3a", 0, 0, 0], ["Cl", "6c", 0, 0, 0.2181]], "relaxed_in": "r²SCAN+rVV10", "starting_structure": "a calculated one from the Alexandria database"}}, "values": {"exfoliation_energy_meV_per_Å2": 18.1, "exfoliation_energy_meV_per_atom": 41, "layer_band_gap_eV": 0.0, "layer_work_function_eV": 4.23, "layer_magnetic_order": "none", "layer_thickness_between_outermost_nuclei_Å": 6.57, "layer_strain_when_freed_percent": 0.0, "layer_spacing_in_the_crystal_Å": 9.49, "shortest_contact_between_layers_Å": 3.6}, "ground_state": {"method": "r²SCAN+rVV10", "program": "dft", "energy_above_hull_meV_per_atom": 0, "magnetic_order": "none"}, "run_times": {"this_property": ["r²SCAN+rVV10 single point, 7 runs (5 atoms): from 7 s (225 k-points, cell with vacuum) to 34 s (1,575 k-points) on 4 vCPUs, summing to 2.1 min.", "r²SCAN+rVV10 single point (5 atoms, 1,575 k-points): 18 s on 16 vCPUs (AMD EPYC).", "r²SCAN+rVV10 relaxation in a fixed cell, 2 runs (5 atoms, 225 k-points, cell with vacuum): 8 s (4 steps) and 8 s (5 steps) on 16 vCPUs (AMD EPYC).", "r²SCAN+rVV10 single point with band energies (5 atoms, 225 k-points, bands at 115 k-points, cell with vacuum): 10 s on 16 vCPUs (AMD EPYC).", "Together these used 20 vCPU-minutes."]}}